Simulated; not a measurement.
{"step": "AlHCl2* → AlHCl* + Cl*", "face": "NiAl(100)", "about": "Part of a network of reactions for the thermal atomic layer deposition of NiAl on itself. The slab was cut from the crystal at rev-vdW-DF2's lattice (a = 2.881 Å), and is 8.6 Å thick, with its lowest 57% of atoms held and Al outermost. In rev-vdW-DF2 its surface energy is 26% above that of the lowest face that was tried, (110), at chemical potentials midway between those of the film's equilibria with its two neighbouring solids. In rev-vdW-DF2's tests of this slab with Cl, CO and an adatom, a finer k-mesh than the energies' moved an energy of adsorption by up to 0.02 eV (1.4%), a wider cell (where the site was the same) by 0.007 eV (0.4%), and more held layers by 0.03 eV (1.9%), where the percentages are of those energies' mean size.", "method": "Plane-wave PAW DFT in our DFT code. rev-vdW-DF2 made the structures and vibrations, from starts that learned potentials proposed, and r²SCAN+rVV10, optB88-vdW and RPBE are single points on those structures. optB88-vdW is close kin to rev-vdW-DF2, so their agreement shows little, and RPBE has no dispersion, so it binds large fragments too weakly. A star marks what is adsorbed. Each fragment is alone in its cell on a clean face, where a film that grows is crowded and rough. Energies are electronic, with no zero-point energy unless they say so. The slab is Al48Ni36, with its lowest 48 atoms held, in a cell of 1.00 nm² by 25 Å, with a dipole correction. Its k-mesh is 2×2 shifted for structures and 3×3 shifted for energies, which are extrapolated from a Gaussian smearing of 0.2 eV. Each energy had a search for lower electronic states. rev-vdW-DF2's also tested for a magnet, and the other methods have spin only where it found one. Wavenumbers are with the slab held still, so by the reduced mass the stretch of a bond to one of its atoms is too low, by up to about half where that atom is much the lighter. Reactants and products are each at their lowest found, and apart, from runs that aren't among those timed here. Free molecules and solids were relaxed in rev-vdW-DF2 too, in cells and meshes of their own, and each method has one cutoff for them and the slab. Atoms count as bonded within 1.22 times the sum of their covalent radii plus 0.1 Å, and hollows of different stacking aren't told apart.", "search": "The learned potential PET-MAD began 18 scans and 40 guesses with the bonds half made, and refined the lowest, which it also tried at 24 other places. Another learned potential climbed from 32 copies of the lowest tops. DFT tried 4 of the lowest paths, and a lower one may exist. Moves between sites and conformers are taken to be faster than the step. One calculator jumped between all these structures, which is the likely cause of any warning on its trajectory's energy.", "known_errors": ["Against 15 barriers of small molecules on Ru, Rh, Ir and NiAl, derived from measurements (three are those of functionals that match molecular beams, one of them RPBE), the mean absolute error was 0.41 eV (46% of the mean size) in rev-vdW-DF2, 0.50 (55%) in r²SCAN+rVV10, 0.35 (39%) in optB88-vdW and 0.16 (18%) in RPBE. On average rev-vdW-DF2 put the 7 from the gas 0.56 eV (77%) too low, the 5 splittings on the surface 0.29 eV (31%) too low and the 3 recombinations 0.28 eV (22%) too high. In rev-vdW-DF2, 29 differences between them of over 0.2 eV (0.87 on average) were 58% off, and 86% had the right sign. So rev-vdW-DF2 missed our pass mark (0.2 eV and 25%, with differences under 50% off and 85% right in sign). RPBE met it. Trends between faces are barely tested. No measured case had a halogen, a precursor or a large ligand, or was on Mo or a silicide.", "In all 26 whole reactions that were checked against tabulated enthalpies (of metal halides, carbonyls and RuO₄), all four methods put the way from the gaseous precursor to the film too far uphill, by a mean 1.6 to 1.9 eV a molecule (47% to 57% of the mean size). Their spread doesn't show this error, and how it's shared among the steps is unknown.", "A random 162 steps were searched again on PET-MAD alone, about three times as hard and from another seed. In rev-vdW-DF2 its top was over 0.1 eV lower (about 14% of a typical barrier) in 24, and that much higher in 11. Only 10 of the lower ones were converged saddles that lead to the products, and those were at most 0.5 eV lower.", "As a test of the program alone, VASP made r²SCAN+rVV10 single points on the same structures for 1099 steps of smaller fragments without spin. Its barriers differed from our DFT code's by a mean 0.004 eV (0.6% of their mean size), and by at most 0.03."], "outcome": "The top is a saddle that was converged on DFT's forces, with a negative curvature along its mode. DFT relaxations from its two sides gave the structures before and after it. Those could stop at 0.05 eV/Å, so either may be a shelf and no true minimum.", "top_above_the_reactants_eV": {"rev-vdW-DF2": 0.26, "r²SCAN+rVV10": 0.24, "optB88-vdW": 0.3, "RPBE": 0.16, "range": "0.14 eV, 58% of their mean size (0.06 eV without RPBE)"}, "top_above_the_free_molecule_eV": {"rev-vdW-DF2": -2.33, "r²SCAN+rVV10": -2.54, "optB88-vdW": -2.34, "RPBE": -1.63, "range": "0.91 eV, 41% of their mean size (0.21 eV without RPBE)", "signs": "agree"}, "reaction_energy_eV": {"rev-vdW-DF2": -0.26, "r²SCAN+rVV10": -0.35, "optB88-vdW": -0.21, "RPBE": -0.47, "range": "0.26 eV, 81% of their mean size (0.14 eV without RPBE)", "signs": "agree"}, "rates": {"about": "By transition-state theory, at kT/h over the highest in free energy of the top and the two sides, with no tunnelling, diffusion or count of equivalent paths. Where two fragments meet, a constant is per site, and is to be multiplied by both coverages. The adsorbate's atoms vibrate harmonically on a rigid slab, with imaginary modes and those under 50 cm⁻¹ raised to that, which understates the entropy of what is loosely bound.", "°C": [200, 300, 400], "forward": {"rev-vdW-DF2_zero_point_change_to_the_top_eV": 0.0, "rev-vdW-DF2_prefactor_over_the_top_at_300_°C_per_s": "1.0e+13", "log10_rate_constant_per_s": {"rev-vdW-DF2": [10.2, 10.7, 11.1], "r²SCAN+rVV10": [10.5, 10.9, 11.2], "optB88-vdW": [9.8, 10.4, 10.8], "RPBE": [11.3, 11.6, 11.8], "range": [1.5, 1.2, 1.0], "range_without_RPBE": [0.7, 0.5, 0.4]}}, "backward": {"rev-vdW-DF2_zero_point_change_to_the_top_eV": 0.0, "rev-vdW-DF2_prefactor_over_the_top_at_300_°C_per_s": "3.4e+12", "log10_rate_constant_per_s": {"rev-vdW-DF2": [7.0, 8.0, 8.7], "r²SCAN+rVV10": [6.3, 7.4, 8.2], "optB88-vdW": [7.2, 8.1, 8.8], "RPBE": [5.9, 7.0, 7.9], "range": [1.3, 1.1, 0.9], "range_without_RPBE": [0.9, 0.7, 0.6]}}, "from_the_gas": {"about": "Of an ideal gas that is trapped at every collision, and then either leaves or takes this step, on 15 sites a nm².", "collisions_per_site_and_s_at_10_Pa": [8100.0, 7400.0, 6800.0], "log10_chance_per_collision": {"rev-vdW-DF2": [0.0, 0.0, 0.0], "r²SCAN+rVV10": [0.0, 0.0, 0.0], "optB88-vdW": [0.0, 0.0, 0.0], "RPBE": [0.0, 0.0, 0.0], "range": [0.0, 0.0, 0.0], "range_without_RPBE": [0.0, 0.0, 0.0]}}}, "in_rev-vdW-DF2": {"apart": {"AlHCl2*": "Al to 1 Al; Cl to 1 Al (×2)", "AlHCl*": "Al to 4 Al; H to 1 Al", "Cl*": "Cl to 2 Al"}, "along_the_path": {"before": {"eV_against_the_top_on_the_structures_mesh": -0.22, "parting_Al1–Cl2_Å": 2.39, "bonded": "Al to 2 Al; Cl to 1 Al; H to 1 Al"}, "top": {"eV_against_the_top_on_the_structures_mesh": 0.0, "parting_Al1–Cl2_Å": 2.98, "bonded": "Al to 2 Al; Cl to 2 Al; H to 1 Al"}, "after": {"eV_against_the_top_on_the_structures_mesh": -0.43, "parting_Al1–Cl2_Å": 4.33, "bonded": "Al to 4 Al; Cl to 2 Al; H to 1 Al"}}, "at_the_top": {"bonds_to_the_slab_Å": {"Al1–Al(s)": [2.5, 2.86], "Cl2–Al(s)": [2.46, 2.48], "H4–Al(s)": [1.72]}, "own_bonds_Å": {"Al1–Cl3": 2.11, "Al1–H4": 1.76}, "bader_charge_e": -1.56, "bader_charges_e": {"Al1": 0.95, "Cl2": -0.87, "Cl3": -0.8, "H4": -0.84}, "work_function_eV": {"clean": 4.22, "with_it": 4.74}, "largest_move_of_a_slab_atom_Å": 0.12, "wavenumbers_cm-1": "82i 47 52 70 110 146 203 211 507 537 1138 1431", "structure_Å": "Al1 0.00 0.00 2.19; Cl2 -2.25 1.95 2.02; Cl3 0.32 -0.06 4.28; H4 0.86 1.45 1.67; Al(s) -0.76 -0.88 -0.02; Al(s) 0.87 1.56 -0.05; Al(s) -3.11 0.81 -0.01; Al(s) -1.58 3.15 -0.01"}}, "notes": ["No barrier was sought between the gas and its adsorbed state."], "run_times": ["a search for a fragment's poses with the learned potential PET-MAD (88 atoms): 315 s on 16 vCPUs (Intel Xeon).", "a search for a step's saddles with the learned potential PET-MAD (88 atoms): 503 s on 16 vCPUs (AMD EPYC).", "rev-vdW-DF2 search for a saddle and its ends in our DFT code, with the learned potential PET-MAD choosing the steps, 2 runs (88 atoms): 246 to 513 s each on 16 vCPUs (AMD EPYC).", "rev-vdW-DF2 relaxation of a slab in our DFT code (84 atoms): 53 s on 16 vCPUs (Intel Xeon).", "rev-vdW-DF2 single point on a slab in our DFT code, with a search for lower electronic states, 3 runs (84 to 88 atoms): 25 to 516 s each on 16 vCPUs (AMD EPYC, Intel Xeon).", "r²SCAN+rVV10 single point on a slab in our DFT code, with a search for lower electronic states, 2 runs (84 to 88 atoms): 214 to 251 s each on 16 vCPUs (Intel Xeon).", "optB88-vdW single point on a slab in our DFT code, with a search for lower electronic states, 2 runs (84 to 88 atoms): 37 to 46 s each on 16 vCPUs (AMD EPYC).", "RPBE single point on a slab in our DFT code, with a search for lower electronic states, 2 runs (84 to 88 atoms): 29 to 58 s each on 16 vCPUs (AMD EPYC, Intel Xeon).", "searches for saddles and their ends with a learned potential, and not DFT (88 atoms): 20 s on one shared H100.", "rev-vdW-DF2 force constants of an adsorbate by finite differences in our DFT code (88 atoms): 284 s on 16 vCPUs (AMD EPYC)."]}